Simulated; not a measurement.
{"formula": "AgSeCl5", "space_group": "C2/c", "property": "effective masses", "method": {"name": "r²SCAN+rVV10 without spin–orbit coupling or phonons, as the bare bands' conductivity masses, averaged over each edge's carriers at 300 K", "program": "The DFT code and BoltzTraP2 26.3.1"}, "notes": ["A carrier's mass is the harmonic mean over directions.", "The distance to the next band is the least at one k-point, among the states within 0.1 eV of the edge.", "Values are capped at 50 mₑ. A heavier mass is only rough, and the interpolation's noise can make it far too light.", "Coordinates of k are in the reciprocal axes of the conventional cell.", "The remaining notes are on the crystal's structure and ground state.", "r²SCAN+rVV10 puts Cu's and Ag's filled d levels too high, so such a compound's gap is typically 1 to 2 eV too narrow, and can close."], "caution": "Some of these results are doubtful; see the notes after them.", "values": {"electron_mass_mₑ": 3.9, "electron_masses_by_direction_mₑ": {"at 25° from the normal to the ab plane": 2.3, "along [10−1]": 3.8, "along b": 18}, "electron_density_of_states_mass_mₑ": 5.0, "effective_density_of_conduction_states_at_300_K_per_cm3": 2.8e+20, "conduction_bottom_at": "zone-boundary point k = (0, 1, 0)", "distance_to_the_next_conduction_band_eV": 0.1, "hole_mass_mₑ": 1.4, "hole_masses_by_direction_mₑ": {"at 2° from the normal to the ab plane": 0.63, "at 2° from a": 1.7, "along b": "over 50"}, "hole_density_of_states_mass_mₑ": 3.2, "effective_density_of_valence_states_at_300_K_per_cm3": 1.4e+20, "valence_top_at": "near k = (0.48, 0, 0)", "distance_to_the_next_valence_band_eV": 0.24}, "structure": {"cell": {"a": 9.844, "b": 13.353, "c": 6.331, "beta": 117.16}, "sites": [["Ag", "4a", 0, 0, 0], ["Se", "4e", 0, 0.413, 0.25], ["Cl", "4e", 0, 0.8673, 0.25], ["Cl", "8f", 0.1471, 0.3067, 0.1981], ["Cl", "8f", 0.1745, 0.4286, 0.6735]], "relaxed_in": "r²SCAN+rVV10", "starting_structure": "a calculated one from the Alexandria database"}, "ground_state": {"method": "r²SCAN+rVV10", "program": "dft", "energy_above_hull_meV_per_atom": 66, "magnetic_order": "none"}, "notes_on_the_results": {"notes": ["Holes, whose edge lies at a point near k = (0.48, 0, 0): 0.63 mₑ at 2° from the normal to the ab plane, 1.72 at 2° from a and 310 along b, with a harmonic mean of 1.38. Their density-of-states mass, with all bands and valleys, is 3.21 mₑ. At the edge's own wavevector, the next band lies 0.42 eV lower. Among the states within 0.1 eV of the edge, that vertical distance falls to about 0.24 eV.", "The remaining notes are on the crystal's structure and ground state.", "Another structure of this formula, one from Alexandria in space group P-1, lies 7 meV per atom below the crystal."], "on_the_method": {"known_error": "We have no test on bands as narrow as its electrons', whose masses depend strongly on the functional, and whose real carriers often hop as small polarons, while in our tests the holes' masses of nine semiconductors were 13% off HSE06's."}}, "run_times": {"this_property": ["r²SCAN+rVV10 single point with band energies, 5 runs (14 atoms, 24 k-points): from 12 s (bands at 54 k-points) to 36 s (bands at 320 k-points) on 16 vCPUs (Intel Xeon), summing to 2.1 min.", "r²SCAN+rVV10 single point with band energies (14 atoms, 24 k-points, bands at 1 k-point): 11 s on 4 vCPUs (Intel Xeon).", "BoltzTraP2, band interpolation and Boltzmann transport (14 atoms, 9 bands, 568 irreducible k-points): 9 s on 4 vCPUs (AMD EPYC).", "Together these used 35 vCPU-minutes."]}}